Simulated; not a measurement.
{"material": "amorphous Si₇₂Y₁₈Al₁₀ oxide", "nominal_atomic_percent": {"Al": 3.5, "O": 65.03, "Si": 25.17, "Y": 6.29}, "how_its_cells_were_made": "The learned potential PET-MAD-S 1.6 cooled 6 melts of about 101 atoms (starting temperature 4000 to 4300 K) at 88 to 95 K/ps, with its pressure corrected to DFT's, to 45% of their starting temperature, and then to 300 K in a few ps. VASP, in r²SCAN+rVV10 without spin, then relaxed each glass's atoms and volume at 0 K. Springs kept the hot anions from pairing. So fast a quench leaves more disorder than a real glass has, and the composition may really crystallise or unmix.", "cell": "Number 4 of 6. One cell's values scatter about the glass's.", "atoms_in_the_cell": {"Al": 3, "O": 67, "Si": 26, "Y": 7}, "structure": {"method": "A learned potential's quench, last relaxed in r²SCAN+rVV10 by our DFT code.", "cubic_cell_side_angstrom": 11.232, "positions_angstrom": {"Al": [[1.57, 5.11, 3.57], [5.34, 2.0, 0.28], [5.69, 8.2, 5.94]], "O": [[7.51, 0.3, 5.59], [10.52, 6.39, 0.34], [0.33, 6.14, 4.29], [7.12, 8.75, 6.68], [9.08, 8.67, 8.48], [8.6, 1.8, 7.93], [1.11, 0.01, 6.71], [10.46, 11.17, 9.04], [7.36, 10.69, 8.54], [4.28, 9.04, 0.35], [3.77, 7.77, 9.4], [5.36, 10.03, 4.9], [7.02, 4.28, 5.28], [1.47, 4.23, 8.24], [7.76, 6.51, 8.52], [1.47, 2.57, 0.23], [8.1, 7.29, 11.05], [8.92, 3.69, 3.46], [2.9, 5.89, 2.82], [2.36, 6.5, 7.69], [9.79, 0.51, 4.22], [2.54, 2.43, 6.72], [4.5, 4.22, 5.85], [3.68, 4.87, 9.47], [4.32, 4.79, 0.83], [1.07, 0.12, 3.94], [5.14, 7.0, 1.84], [11.16, 1.37, 1.98], [5.2, 0.68, 6.83], [11.18, 2.29, 8.11], [9.66, 4.27, 5.92], [1.43, 6.11, 10.14], [4.25, 8.38, 6.86], [5.14, 2.29, 1.97], [1.56, 11.19, 10.94], [6.16, 9.45, 2.11], [0.31, 9.19, 5.38], [5.64, 6.63, 5.28], [5.99, 5.84, 10.28], [9.17, 7.63, 2.12], [8.53, 9.49, 4.19], [10.38, 6.33, 8.93], [10.62, 10.09, 2.25], [3.41, 2.52, 4.16], [3.87, 0.22, 3.07], [2.08, 9.14, 7.92], [8.82, 11.1, 0.57], [9.97, 7.15, 6.63], [5.26, 4.85, 3.37], [6.79, 1.17, 10.82], [3.77, 8.86, 3.02], [1.24, 3.67, 2.68], [9.3, 10.26, 6.6], [6.22, 8.42, 9.79], [8.58, 6.17, 4.38], [10.41, 3.67, 1.15], [5.54, 3.27, 10.29], [2.33, 1.66, 9.08], [2.89, 10.19, 5.23], [5.72, 1.43, 4.33], [9.45, 1.9, 10.32], [1.94, 4.43, 5.22], [3.85, 1.27, 11.1], [8.15, 2.42, 1.33], [8.34, 5.14, 1.31], [0.09, 8.49, 10.08], [4.43, 10.35, 9.21]], "Si": [[8.96, 3.73, 1.86], [5.63, 5.05, 4.95], [8.33, 1.34, 0.14], [6.99, 7.01, 9.89], [4.89, 4.71, 10.55], [4.86, 8.59, 1.8], [1.52, 2.6, 8.02], [8.06, 9.65, 7.6], [8.84, 10.77, 5.1], [10.95, 0.2, 3.07], [0.52, 2.85, 1.53], [0.01, 6.89, 10.23], [2.3, 5.45, 8.97], [4.52, 1.71, 3.29], [4.69, 8.99, 10.02], [1.26, 10.48, 5.28], [9.21, 7.08, 8.06], [2.32, 1.34, 10.76], [3.14, 3.4, 5.49], [4.37, 5.63, 2.24], [9.03, 6.55, 0.95], [3.14, 7.94, 7.92], [9.9, 1.46, 8.78], [5.93, 0.32, 5.44], [8.56, 4.62, 4.78], [3.93, 10.13, 3.97]], "Y": [[0.14, 5.32, 6.34], [8.22, 9.56, 2.03], [6.63, 1.38, 8.54], [10.93, 10.38, 11.18], [3.23, 11.07, 7.61], [11.18, 9.53, 7.72], [10.02, 7.67, 4.28]]}}, "density": {"method": "The volume that VASP's r²SCAN+rVV10 gave after the learned potential's quench.", "known_error": "It was 4% from the measured density (root mean square) in 45 oxide glasses and dense films.", "g_per_cm3": 2.94}, "thermal_conductivity": {"method": "Calculated by the harmonic theory of Allen and Feldman, in r²SCAN+rVV10 without spin, by our plane-wave PAW DFT code. That relaxed the cell's atoms again at its volume, to 0.003 eV/Å, and found its force constants by perturbation theory, at 500 eV and Γ. They were interpolated to 4×4×4 wavevectors, with the long-ranged forces of the Born charges. A mode's diffusivity sums its couplings to the others by the heat flux, and we gave that sum's delta function a Gaussian's standard deviation of 1.4 meV, which is four spacings of the lower half of the modes. The modes have Bose–Einstein statistics, and the structure is frozen at every temperature. Anharmonicity, the long free paths of sound waves, any electrons' heat and a film's interfaces are left out.", "known_error": "It usually reads low, and it failed its check on films. For about 55 bulk oxide glasses at room temperature, it gave a median 0.8 of the measured value, and 0.65 to 1.1 for eight in ten. About a quarter of those were measured as diffusivities, which we multiplied by our own heat capacities. For 19 oxide and nitride films the median was 0.8 too, but that range was 0.5 to 1.6, and it predicted the changes between one laboratory's films no better than assuming none. In–Zn and In–Ga–Zn oxides read 0.45 to 0.75, and no oxide of Hf or Zr could be checked. Other temperatures are nearly unchecked, and the cold values can be much lower still, as Si₃N₄'s was at 100 K.", "at_300_k_w_per_m_k": 0.842, "along_x_y_and_z_at_300_k_w_per_m_k": [0.93, 0.72, 0.877], "by_temperature_w_per_m_k": {"100 K": 0.435, "150 K": 0.592, "200 K": 0.702, "250 K": 0.782, "300 K": 0.842, "400 K": 0.927, "500 K": 0.98, "600 K": 1.02}}, "dielectric_response": {"method": "Perturbation theory in r²SCAN+rVV10 by our DFT code, on a shifted 2×2×2 mesh, with the ions' part from the harmonic modes at Γ. One soft mode can dominate that part in a cell.", "known_error": "These weren't themselves checked against measurements. In 356 oxide cells both constants were a median 2% above those of a method in VASP, whose static constant erred by about 25% against measured oxides. That one was 1.6 to 1.8 times too high for five of nine films with much La or Zr, and only 0.4 to 0.6 of the four highest measured constants, those of Nb₂O₅, SrTa₂O₆, LaLuO₃ and a bismuth borate.", "electronic_dielectric_constant": 2.54, "static_dielectric_constant": 6.33, "mean_born_charges_e": {"Al": 2.81, "O": -1.75, "Si": 3.25, "Y": 3.46}}, "run_times": ["r²SCAN+rVV10 relaxation, perturbation theory with a field and Allen–Feldman sums in our DFT code (103 atoms): 572 s on 16 vCPUs (AMD EPYC)."]}